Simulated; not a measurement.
{"formula": "Tl2B4O7", "space_group": "P-1", "property": "orbital make-up of the electronic states", "method": {"name": "r²SCAN, with Löwdin's projections of the states", "program": "our DFT code", "known_error": "In our tests on 61 crystals, our DFT code and VASP agreed within 0.05 eV on a centre and 1 point on a share nine times in ten, but another choice of orbitals often changes a share by 10 to 60% of itself, and typically moves a centre by 0.1 eV, or by 0.3 for an early metal's d and 0.7 for a metal's p."}, "notes": ["Our DFT code projects the states on free atoms' orbitals, made orthogonal by Löwdin's method, and our own script averages over energy, so counts and shares are approximate.", "A shell's centre is the mean energy of the middle 80% of its filled states, over all its element's atoms, and its marks are the means around their 10% and 90% points. Its count includes its share of the bonds, so a formally empty shell has one too.", "What a shell has below the lowest energy that is counted, as in the 2s bands of N, O and F, is left out, so its count can be short.", "Energies are from the valence-band top, and states are counted down to −12 eV, or −17 for Tl 6s. A shell may have gaps between its marks, so its centre is a mean and needn't be a level. Weight in a distant band can pull a mark far out, and the centre too.", "The shares of the highest filled and the lowest empty state are means over any states that are degenerate with them. Those within 0.3 eV can differ, since a flatter band nearby can outweigh that state.", "The rest of the states lies in shells that aren't named, such as most elements' outer s, or in no orbital, as between the atoms.", "These states are calculated without spin–orbit coupling, which would split Tl 6p.", "The remaining notes are on the crystal's structure and ground state.", "The gap in r²SCAN is typically 20 to 30% too narrow, by our tests.", "With spin–orbit coupling a gap in r²SCAN is usually too narrow, so it needn't be nearer the real one than the gap without."], "caution": "The crystal's structure or ground state is in some doubt; see the notes after the results.", "structure": {"cell": {"a": 6.763, "b": 13.257, "c": 13.408, "alpha": 119.16, "beta": 91.88, "gamma": 91.36}, "sites": [["Tl", "2i", 0.0246, 0.103, 0.4476], ["Tl", "2i", 0.1176, 0.041, 0.9112], ["Tl", "2i", 0.219, 0.4793, 0.0594], ["Tl", "2i", 0.3066, 0.5578, 0.4332], ["Tl", "2i", 0.398, 0.8325, 0.3872], ["Tl", "2i", 0.4489, 0.2311, 0.1339], ["B", "2i", 0.0428, 0.71, 0.7851], ["B", "2i", 0.0853, 0.3134, 0.3989], ["B", "2i", 0.0866, 0.3324, 0.7334], ["B", "2i", 0.0959, 0.7587, 0.1674], ["B", "2i", 0.1665, 0.4187, 0.6109], ["B", "2i", 0.1704, 0.7079, 0.9647], ["B", "2i", 0.2131, 0.1571, 0.7301], ["B", "2i", 0.2476, 0.7919, 0.6849], ["B", "2i", 0.2624, 0.5237, 0.8111], ["B", "2i", 0.3573, 0.867, 0.1295], ["B", "2i", 0.4002, 0.1818, 0.3563], ["B", "2i", 0.404, 0.9877, 0.7176], ["O", "2i", 0.0171, 0.6938, 0.8773], ["O", "2i", 0.05, 0.346, 0.6312], ["O", "2i", 0.0708, 0.1583, 0.8004], ["O", "2i", 0.0836, 0.678, 0.0448], ["O", "2i", 0.0926, 0.3424, 0.3066], ["O", "2i", 0.0941, 0.7004, 0.2348], ["O", "2i", 0.1151, 0.718, 0.5876], ["O", "2i", 0.1688, 0.4436, 0.8302], ["O", "2i", 0.1672, 0.4137, 0.5069], ["O", "2i", 0.1964, 0.7806, 0.7859], ["O", "2i", 0.2085, 0.2131, 0.373], ["O", "2i", 0.236, 0.2439, 0.7036], ["O", "2i", 0.2365, 0.9135, 0.7131], ["O", "2i", 0.2697, 0.8238, 0.0215], ["O", "2i", 0.2831, 0.8305, 0.2007], ["O", "2i", 0.2858, 0.5042, 0.7003], ["O", "2i", 0.3325, 0.6267, 0.9008], ["O", "2i", 0.3386, 0.068, 0.6785], ["O", "2i", 0.4395, 0.0799, 0.354], ["O", "2i", 0.4546, 0.7534, 0.6584], ["O", "2i", 0.4847, 0.0554, 0.8388]], "relaxed_in": "r²SCAN", "starting_structure": "a measured one from the Crystallography Open Database"}, "values": {"filled_shells": {"Tl 6s": {"electrons_per_atom": 1.8, "centre_eV": -2.82, "lower_mark_eV": -5.4, "upper_mark_eV": -0.4}, "Tl 6p": {"electrons_per_atom": 0.6, "centre_eV": -2.59, "lower_mark_eV": -5.5, "upper_mark_eV": -0.8}, "B 2p": {"electrons_per_atom": 1.1, "centre_eV": -5.68, "lower_mark_eV": -8.1, "upper_mark_eV": -2.8}, "O 2p": {"electrons_per_atom": 4.9, "centre_eV": -3.59, "lower_mark_eV": -7.9, "upper_mark_eV": -1.0}}, "shares_within_0.3_eV_of_the_valence_band_top_percent": {"O 2p": 55, "Tl 6s": 40, "Tl 6p": 3, "B 2p": 1, "the rest": 2}, "shares_within_0.3_eV_of_the_conduction_band_bottom_percent": {"Tl 6p": 82, "O 2p": 7, "Tl 6s": 3, "B 2p": 2, "the rest": 5}, "shares_of_the_highest_filled_state_percent": {"O 2p": 53, "Tl 6s": 43, "Tl 6p": 2, "the rest": 1}, "shares_of_the_lowest_empty_state_percent": {"Tl 6p": 85, "O 2p": 6, "B 2p": 2, "Tl 6s": 1, "the rest": 5}}, "ground_state": {"method": "r²SCAN", "program": "our DFT code", "energy_above_hull_meV_per_atom": 0, "magnetic_order": "none"}, "notes_on_the_results": {"notes": ["The remaining notes are on the crystal's structure and ground state.", "The ground state's band edges weren't searched for again with spin–orbit coupling, so its gap with that may be too wide."]}, "run_times": {"this_property": ["Our DFT code, r²SCAN single point with density of states (78 atoms, 36 k-points, 200-point k-mesh for the density of states): 13 min on 16 vCPUs (AMD EPYC)."]}}